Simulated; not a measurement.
{"formula": "Ni9AlSb2", "space_group": "P4/mmm", "property": "optical response and colour of a metal", "method": {"name": "r²SCAN", "program": "dft", "known_error": "In our tests on 21 metals, its reflectance near 633 nm missed the measured one by 4 percentage points in the median, but by 19 to 28 in copper, TiN and AuAl₂, and in an earlier test by 38 in VN."}, "notes": ["The spectrum is that of independent particles, without local fields or spin–orbit coupling. The free electrons' damping isn't calculated, but taken as 0.1 eV. The transitions between bands are smeared by 0.1 eV, and their lifetimes, which would smooth peaks and dips, are left out.", "A reflectance is a flat surface's at normal incidence, and the colour is that of its mirror reflection in daylight. They and ε are means over polarisations. The film is free-standing and has that mean ε, and the sunlight is AM1.5G. The sphere is far smaller than the wavelength, and a value for a range is a mean over photon energy.", "The lowest plasmon is taken as the first energy at which ε₁ rises through zero with an ε₂ under 2, or under 5 if that zero is sharp. The strongest peak of energy loss can lie far higher. Over 8 eV ε₁ often grazes zero, so the plasmon can be many eV wide, and another zero could have counted. Its energy hasn't been tested against measurement."], "values": {"unscreened_plasma_energy_of_free_electrons_eV": 2.43, "least_unscreened_plasma_energy_over_polarisations_eV": 1.94, "polarisation_of_plasmon_and_onset": "across c", "lowest_plasmon_eV": 17.52, "interband_onset_eV": null, "reflectance_percent": {"450 nm": 52, "550 nm": 64, "633 nm": 68, "650 nm": 69}, "permittivity_at_633_nm": {"ε1": -13, "ε2": 24}, "interband_ε2": {"0.5 eV": 31, "0.75 eV": 56, "1 eV": 62, "1.25 eV": 54, "1.5 eV": 46, "2 eV": 22, "3 eV": 8.9, "5 eV": 8.8}, "plasmonic_quality_−ε1/ε2_at_633_nm": 0.55, "colour_CIELAB": {"L*": 84, "a*": 0, "b*": 10, "C*": 10}, "sunlight_absorbed_by_an_opaque_piece_percent": 37, "daylight_through_a_10_nm_film_percent": 24, "width_of_hyperbolic_range_eV": 0.0, "absorption_of_a_small_sphere_in_water_um2_per_um3": {"400 to 700 nm": 20, "700 to 1350 nm": 2.9}, "mean_interband_ε2_from_800_to_2500_nm": 53}, "structure": {"cell": {"a": 3.646, "c": 10.841}, "sites": [["Ni", "1a", 0, 0, 0], ["Ni", "2e", 0, 0.5, 0.5], ["Ni", "2g", 0, 0, 0.3321], ["Ni", "4i", 0, 0.5, 0.1574], ["Al", "1c", 0.5, 0.5, 0], ["Sb", "2h", 0.5, 0.5, 0.3256]], "relaxed_in": "r²SCAN", "starting_structure": "a calculated one from the Alexandria database"}, "ground_state": {"method": "r²SCAN", "program": "dft", "energy_above_hull_meV_per_atom": 17, "magnetic_order": "none"}, "notes_on_the_results": {"notes": ["The free electrons' plasma energy is 2.43 eV (2.6 across c and 1.9 along c). The plasmon is given for light polarised across c, where the crystal conducts best. That polarisation's ε₁ first rises through zero at 0.34 eV, but with an ε₂ of 40 that is too damped to count as a plasmon. The lowest zero that is sharp, or has little loss, is the plasmon at 17.52 eV.", "Up to 8 eV, the mean ε₂ of the transitions between bands has local peaks of 68 at 0.9 eV and 10 at 4.0 eV. For light polarised across c, the ε₂ of the transitions between bands is already over 1 at 0.3 eV, the lowest energy that is looked at, so no onset is given. A clear window, in which it stays under 1 just above the plasmon, is looked for only where the plasmon lies under 5 eV.", "Between 0.5 and 5 eV, a small sphere of it in water absorbs with its most prominent peak at 3.20 eV, where its cross-section for each volume is 39 μm² per μm³ and ε is −0.97 + 7.6i for the polarisation that absorbs most. By 5 eV that cross-section has risen further, to 49. The sphere's plasmon needs ε₁ near −3.5 and a small ε₂.", "From 4.94 eV to 5.57 eV, ε₁ is negative for one polarisation and positive for another, and that is the widest of several such stretches. But to count as hyperbolic it has to be larger in size than ε₂ in both, and no such range is 0.05 eV wide. Within that stretch it comes nearest at 5.16 eV, where ε is 1.2 + 8.5i across c and −1.3 + 9.3i along c."]}, "run_times": {"this_property": ["r²SCAN single point with independent-particle optics (12 atoms, 392 k-points, 193 bands, k·p interpolation between the k-points): 3.2 min on 4 vCPUs (AMD EPYC)."]}}